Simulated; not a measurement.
{"formula": "Hf3MoC4", "space_group": "R-3m", "property": "surface energy and work function", "of": {"face": "(0 1 -1 8)", "termination": "Hf3MoC4, with Hf3MoC4 at 2.28 Å beneath it as cut"}, "method": {"name": "r²SCAN on a slab", "program": "dft", "known_error": "In our r²SCAN tests, work functions were 0.2 eV too low on average and up to 0.7 (37 faces of 16 crystals), and five elements' mean surface energies within 21% of measurement; compounds' are untested."}, "notes": ["The surface stress is rough: in our test on one face of a metal, it went from 0.8 to 1.9 N/m with the mesh and the thickness.", "The slab is bare and stoichiometric. A learned potential (PET-OMat) chose its cut and starting positions, from which r²SCAN relaxed it. A reconstruction may have been missed, and no other thickness was tried.", "The values leave out spin–orbit coupling."], "structure": {"cell": {"a": 3.229, "c": 31.555}, "sites": [["Hf", "3a", 0, 0, 0], ["Hf", "6c", 0, 0, 0.2477], ["Mo", "3b", 0, 0, 0.5], ["C", "6c", 0, 0, 0.1281], ["C", "6c", 0, 0, 0.3762]], "relaxed_in": "r²SCAN", "starting_structure": "a calculated one, made by putting other elements into a structure from the Materials Project or the Crystallography Open Database and relaxing it with the learned potential PET-OMat", "slab": {"atoms": 40, "thickness_A": 11.4, "surface_cell": {"a": 3.23, "b": 12.89, "gamma": 90.0}}}, "values": {"surface_energy_J_per_m2": 1.6, "work_function_eV": 3.64, "tensile_surface_stress_averaged_over_directions_N_per_m": 3.5, "outer_atoms_move_out_from_slab_middle_A": {"C": {"least": -0.06, "greatest": 0.04}, "Hf": -0.05, "Mo": -0.29}}, "ground_state": {"method": "r²SCAN", "program": "dft", "energy_above_hull_meV_per_atom": 64, "magnetic_order": "none"}, "notes_on_the_results": {"notes": ["The cut breaks 24.0 Hf–Hf (3.23 to 3.28 Å), 14.4 Hf–C (2.30 Å), 9.6 Hf–Mo (3.16 Å), 4.8 Mo–C (2.23 Å) and 4.8 Mo–Mo (3.23 Å) bonds per nm², for the two new faces together."]}, "run_times": {"this_property": ["The learned potential PET-OMat, first guess at the structure, which DFT may not use (8 atoms): 10 s on 4 vCPUs (AMD EPYC).", "The learned potential PET-OMat, screening and relaxations of candidate slabs, 3 runs (at most 112 atoms): from 24 s (1 face) to 3.3 min (14 faces) on 16 vCPUs (AMD EPYC), summing to 4.7 min.", "r²SCAN relaxation in a fixed cell, 3 runs (cell with vacuum): from 22 s (16 atoms, 84 k-points, 5 steps) to 94 s (32 atoms, 48 k-points, 7 steps) on 16 vCPUs (AMD EPYC), summing to 2.7 min.", "r²SCAN single point, 6 runs: from 24 s (16 atoms, 170 k-points, cell with vacuum) to 86 s (16 atoms, 1,190 k-points) on 16 vCPUs (AMD EPYC), summing to 5.3 min.", "Together these used 3.4 vCPU-hours.", "These runs were for 3 cuts of its faces together."]}}